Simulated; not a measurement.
{"step": "SiHF3* → SiF3* + H*", "face": "CoSi(100)", "about": "Part of a network of reactions for the thermal atomic layer deposition of CoSi on itself. The slab was cut from the crystal at rev-vdW-DF2's lattice (a = 4.419 Å), and is 7.5 Å thick, with its lowest 50% of atoms held and Co and Si outermost. In rev-vdW-DF2 it had the lowest surface energy, by only 1 to 3%, of 29 endings of 6 low-index faces that aren't polar, each in its smallest cell, at chemical potentials midway between those of the film's equilibria with its two neighbouring solids. In rev-vdW-DF2's tests of this slab with Cl, CO and an adatom, a finer k-mesh than the energies' moved an energy of adsorption by up to 0.008 eV (0.5%), a wider cell (where the site was the same) by 0.005 eV (0.3%), and more held layers by 0.01 eV (0.7%), where the percentages are of those energies' mean size. The clean slab has no moment in rev-vdW-DF2, but r²SCAN+rVV10 has a magnetic state that is 20 meV an atom lower, which isn't used.", "method": "Plane-wave PAW DFT in our DFT code. rev-vdW-DF2 made the structures and vibrations, from starts that learned potentials proposed, and r²SCAN+rVV10, optB88-vdW and RPBE are single points on those structures. optB88-vdW is close kin to rev-vdW-DF2, so their agreement shows little, and RPBE has no dispersion, so it binds large fragments too weakly. A star marks what is adsorbed. Each fragment is alone in its cell on a clean face, where a film that grows is crowded and rough. Energies are electronic, with no zero-point energy unless they say so. The slab is Co48Si48, with its lowest 48 atoms held, in a cell of 1.17 nm² by 25 Å, with a dipole correction. Its k-mesh is 2×2 shifted for structures and 3×3 for energies, which are extrapolated from a Gaussian smearing of 0.2 eV. Each energy had a search for lower electronic states. rev-vdW-DF2's also tested for a magnet, and the other methods have spin only where it found one. Wavenumbers are with the slab held still, so by the reduced mass the stretch of a bond to one of its atoms is too low, by up to about half where that atom is much the lighter. Reactants and products are each at their lowest found, and apart, from runs that aren't among those timed here. For a metal complex that any cycle doses, a whole silane, H2, O2, O3 and N2O, that is only among the forms in which it lands from the gas. Free molecules and solids were relaxed in rev-vdW-DF2 too, in cells and meshes of their own, and each method has one cutoff for them and the slab. Atoms count as bonded within 1.22 times the sum of their covalent radii plus 0.1 Å, and hollows of different stacking aren't told apart.", "search": "The learned potential PET-MAD began 18 scans and 40 guesses with the bonds half made, and refined the lowest, which it also tried at 24 other places. Another learned potential climbed from 32 copies of the lowest tops. DFT tried 2 of the lowest paths, and a lower one may exist. Moves between sites and conformers are taken to be faster than the step. One calculator jumped between all these structures, which is the likely cause of any warning on its trajectory's energy.", "known_errors": ["Against 15 barriers of small molecules on Ru, Rh, Ir and NiAl, derived from measurements (three are those of functionals that match molecular beams, one of them RPBE), the mean absolute error was 0.41 eV (46% of the mean size) in rev-vdW-DF2, 0.50 (55%) in r²SCAN+rVV10, 0.35 (39%) in optB88-vdW and 0.16 (18%) in RPBE. On average rev-vdW-DF2 put the 7 from the gas 0.56 eV (77%) too low, the 5 splittings on the surface 0.29 eV (31%) too low and the 3 recombinations 0.28 eV (22%) too high. In rev-vdW-DF2, 29 differences between them of over 0.2 eV (0.87 on average) were 58% off, and 86% had the right sign. So rev-vdW-DF2 missed our pass mark (0.2 eV and 25%, with differences under 50% off and 85% right in sign). RPBE met it. Trends between faces are barely tested. No measured case had a halogen, a precursor or a large ligand, or was on Mo or a silicide.", "A random 162 steps were searched again on PET-MAD alone, about three times as hard and from another seed. In rev-vdW-DF2 its top was over 0.1 eV lower (about 14% of a typical barrier) in 24, and that much higher in 11. Only 10 of the lower ones were converged saddles that lead to the products, and those were at most 0.5 eV lower.", "As a test of the program alone, VASP made r²SCAN+rVV10 single points on the same structures for 1099 steps of smaller fragments without spin. Its barriers differed from our DFT code's by a mean 0.004 eV (0.6% of their mean size), and by at most 0.03."], "outcome": "The top is a saddle that was converged on DFT's forces, with a negative curvature along its mode. DFT relaxations from its two sides gave the structures before and after it. Those could stop at 0.05 eV/Å, so either may be a shelf and no true minimum.", "top_above_the_reactants_eV": {"rev-vdW-DF2": 0.18, "r²SCAN+rVV10": 0.23, "optB88-vdW": 0.21, "RPBE": 0.18, "range": "0.05 eV, 25% of their mean size (0.05 eV without RPBE)"}, "top_above_the_free_molecule_eV": {"rev-vdW-DF2": -0.99, "r²SCAN+rVV10": -1.2, "optB88-vdW": -0.94, "RPBE": -0.42, "range": "0.78 eV, 88% of their mean size (0.26 eV without RPBE)", "signs": "agree"}, "reaction_energy_eV": {"rev-vdW-DF2": -0.02, "r²SCAN+rVV10": 0.07, "optB88-vdW": -0.06, "RPBE": -0.04, "range": "0.13 eV, of values near zero (0.13 eV without RPBE)", "signs": "differ"}, "rates": {"about": "By transition-state theory, at kT/h over the highest in free energy of the top and the two sides, with no tunnelling, diffusion or count of equivalent paths. Where two fragments meet, a constant is per site, and is to be multiplied by both coverages. The adsorbate's atoms vibrate harmonically on a rigid slab, with imaginary modes and those under 50 cm⁻¹ raised to that, which understates the entropy of what is loosely bound.", "°C": [200, 300, 400], "forward": {"rev-vdW-DF2_zero_point_change_to_the_top_eV": -0.06, "rev-vdW-DF2_prefactor_over_the_top_at_300_°C_per_s": "1.2e+13", "log10_rate_constant_per_s": {"rev-vdW-DF2": [11.7, 12.0, 12.2], "r²SCAN+rVV10": [11.2, 11.6, 11.9], "optB88-vdW": [11.5, 11.8, 12.1], "RPBE": [11.7, 12.0, 12.2], "range": [0.5, 0.4, 0.3], "range_without_RPBE": [0.5, 0.4, 0.3]}}, "backward": {"rev-vdW-DF2_zero_point_change_to_the_top_eV": -0.04, "rev-vdW-DF2_prefactor_over_the_top_at_300_°C_per_s": "9.6e+12", "log10_rate_constant_per_s": {"rev-vdW-DF2": [11.1, 11.5, 11.8], "r²SCAN+rVV10": [11.6, 11.9, 12.1], "optB88-vdW": [10.4, 10.9, 11.3], "RPBE": [10.9, 11.3, 11.6], "range": [1.2, 1.0, 0.8], "range_without_RPBE": [1.2, 1.0, 0.8]}}, "from_the_gas": {"about": "Of an ideal gas that is trapped at every collision, and then either leaves or takes this step, on 15 sites a nm².", "collisions_per_site_and_s_at_10_Pa": [8700.0, 7900.0, 7300.0], "log10_chance_per_collision": {"rev-vdW-DF2": [0.0, 0.0, 0.0], "r²SCAN+rVV10": [0.0, 0.0, 0.0], "optB88-vdW": [0.0, 0.0, 0.0], "RPBE": [0.0, -0.1, -0.2], "range": [0.0, 0.1, 0.2], "range_without_RPBE": [0.0, 0.0, 0.0]}}}, "in_rev-vdW-DF2": {"apart": {"SiHF3*": "Si to 1 Co; H to 1 Co", "SiF3*": "Si to 1 Co", "H*": "H to 1 Co and 1 Si"}, "along_the_path": {"before": {"eV_against_the_top_on_the_structures_mesh": -0.18, "parting_Si2–H3_Å": 1.86, "bonded": "Si to 1 Co; H to 1 Co"}, "top": {"eV_against_the_top_on_the_structures_mesh": 0.0, "parting_Si2–H3_Å": 2.23, "bonded": "Si to 1 Co; H to 1 Co"}, "after": {"eV_against_the_top_on_the_structures_mesh": -0.01, "parting_Si2–H3_Å": 2.39, "bonded": "Si to 1 Co; H to 2 Co"}}, "at_the_top": {"bonds_to_the_slab_Å": {"Si2–Co(s)": [2.22], "H3–Co(s)": [1.54]}, "own_bonds_Å": {"F1–Si2": 1.62, "Si2–F4": 1.61, "Si2–F5": 1.61}, "bader_charge_e": -0.25, "bader_charges_e": {"F1": -0.86, "Si2": 2.51, "H3": -0.18, "F4": -0.86, "F5": -0.86}, "work_function_eV": {"clean": 4.79, "with_it": 5.61}, "d_band_centre_of_the_bonded_atoms_when_clean_eV": -1.05, "largest_move_of_a_slab_atom_Å": 0.15, "wavenumbers_cm-1": "321i 23 34 52 169 170 176 298 304 427 439 767 843 855 1713", "structure_Å": "F1 0.00 0.00 2.79; Si2 1.50 0.28 2.25; H3 3.14 0.33 0.74; F4 1.87 1.72 2.86; F5 2.40 -0.76 3.09; Co(s) 1.78 0.18 0.04"}}, "run_times": ["a search for a fragment's poses with the learned potential PET-MAD (101 atoms): 878 s on 16 vCPUs (AMD EPYC).", "a search for a step's saddles with the learned potential PET-MAD (101 atoms): 1,753 s on 16 vCPUs (Intel Xeon).", "rev-vdW-DF2 search for a saddle and its ends in our DFT code, with the learned potential PET-MAD choosing the steps, 2 runs (101 atoms): 332 to 436 s each on 16 vCPUs (AMD EPYC).", "rev-vdW-DF2 relaxation of a slab in our DFT code (96 atoms): 26 s on 16 vCPUs (AMD EPYC).", "rev-vdW-DF2 single point on a slab in our DFT code, with a search for lower electronic states, 3 runs (96 to 101 atoms): 18 to 388 s each on 16 vCPUs (AMD EPYC).", "r²SCAN+rVV10 single point on a slab in our DFT code, with a search for lower electronic states, 2 runs (96 to 101 atoms): 173 to 412 s each on 16 vCPUs (AMD EPYC, Intel Xeon).", "optB88-vdW single point on a slab in our DFT code, with a search for lower electronic states, 2 runs (96 to 101 atoms): 42 to 62 s each on 16 vCPUs (AMD EPYC, Intel Xeon).", "RPBE single point on a slab in our DFT code, with a search for lower electronic states, 2 runs (96 to 101 atoms): 36 to 56 s each on 16 vCPUs (AMD EPYC, Intel Xeon).", "searches for saddles and their ends with a learned potential, and not DFT (101 atoms): 28 s on one shared H100.", "rev-vdW-DF2 force constants of an adsorbate by finite differences in our DFT code (101 atoms): 1,498 s on 16 vCPUs (Intel Xeon)."]}